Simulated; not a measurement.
{"formula": "CuGa2AsS2", "space_group": "I-4m2", "property": "band gap under pressure", "method": {"name": "r²SCAN, from cells of slightly less and more volume with the shape and atoms relaxed, at 0 K", "program": "dft", "known_error": "In our tests of r²SCAN on nine mostly stiff crystals without moments, the gap's dE/d ln V was on average 1.0 eV from the measured one and its dE/dP 7 meV per GPa, though a soft crystal's error per GPa can be many times that."}, "notes": ["The remaining notes are on the crystal's structure and ground state.", "r²SCAN puts Cu's and Ag's filled d levels too high, so such a compound's gap is typically 0.6 to 1.1 eV too narrow, and can close."], "values": {"gap_slope_with_pressure_meV_per_GPa": 48.6, "gap_slope_with_log_volume_eV": -3.88, "least_direct_gap_slope_with_log_volume_eV": -3.88, "hydrostatic_bulk_modulus_GPa": 79.7}, "structure": {"cell": {"a": 3.841, "c": 16.24}, "sites": [["Cu", "2a", 0, 0, 0], ["Ga", "4e", 0, 0, 0.3393], ["As", "2c", 0, 0.5, 0.25], ["S", "4f", 0, 0.5, 0.5782]], "relaxed_in": "r²SCAN", "starting_structure": "a calculated one, made by putting other elements into a structure from the Materials Project or the Crystallography Open Database and relaxing it with the learned potential PET-OMat"}, "ground_state": {"method": "r²SCAN", "program": "dft", "energy_above_hull_meV_per_atom": 39, "band_gap_eV": 0.4, "magnetic_order": "none"}, "notes_on_the_results": {"notes": ["With 1% less and more volume (steps of 0.01 in ln V), and the shape and atoms relaxed, the pressure changes by +0.82 and −0.78 GPa, which is a bulk modulus of 79.7 GPa. Each 1% of volume changes a by 0.33% and c by 0.35%.", "The r²SCAN gap changes by +38 meV when squeezed and by −39 meV when stretched, so dE/d ln V is −3.88 eV and dE/dP is 48.6 meV per GPa.", "The gap stays direct, so the least direct gap has nearly the same slope."]}, "run_times": {"this_property": ["r²SCAN relaxation in a fixed cell, 5 runs (6 atoms, 400 k-points): from 9 s (1 step) to 16 s (4 steps) on 4 vCPUs (AMD EPYC), summing to 62 s.", "r²SCAN single point with band energies, 3 runs (6 atoms, 243 k-points, bands at 33 k-points): 8 to 10 s each on 4 vCPUs (AMD EPYC), summing to 27 s.", "Together these used 5.9 vCPU-minutes."]}}